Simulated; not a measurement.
{"formula": "CrFeB", "space_group": "Ima2", "property": "orbital make-up of the electronic states", "method": {"name": "r²SCAN, with Löwdin's projections of the states", "program": "our DFT code", "known_error": "In our tests on 61 crystals, our DFT code and VASP agreed within 0.05 eV on a centre and 1 point on a share nine times in ten, but another choice of orbitals often changes a share by 10 to 60% of itself, and typically moves a centre by 0.1 eV, or by 0.3 for an early metal's d and 0.7 for a metal's p."}, "notes": ["Our DFT code projects the states on free atoms' orbitals, made orthogonal by Löwdin's method, and our own script averages over energy, so counts and shares are approximate.", "A shell's centre is the mean energy of the middle 80% of its filled states, over all its element's atoms, and its marks are the means around their 10% and 90% points. Its count includes its share of the bonds, so a formally empty shell has one too.", "Energies are from the Fermi level, and states are counted down to −12 eV, or −17 for Cr 3d and B 2p. A shell may have gaps between its marks, so its centre is a mean and needn't be a level. Weight in a distant band can pull a mark far out, and the centre too.", "Densities of states are of both spins, and are converged to about 5%, except beside narrow peaks and in dips. Those at the Fermi level are averaged over about 0.1 eV, so beside a steep edge they take in its tail.", "The rest of the states lies in shells that aren't named, such as most elements' outer s, or in no orbital, as between the atoms. Most metals' empty p shells aren't projected on, so their neighbours' counts and shares take in part of that weight.", "The remaining notes are on the crystal's structure and ground state.", "r²SCAN puts the magnetic metals Cr, Fe and Co too low in energy beside many of their compounds, so one that has been made can seem unstable, most of all where that element is among its competing phases.", "r²SCAN can give a metal moments that are too large, or that the real one lacks, and can choose the wrong order."], "caution": "The crystal's structure or ground state is in some doubt; see the notes after the results.", "values": {"filled_shells": {"Cr 3d": {"electrons_per_atom": 5.1, "centre_eV": -2.74, "lower_mark_eV": -5.6, "upper_mark_eV": -0.7}, "Fe 3d": {"electrons_per_atom": 6.8, "centre_eV": -2.79, "lower_mark_eV": -5.0, "upper_mark_eV": -0.7}, "B 2p": {"electrons_per_atom": 2.7, "centre_eV": -4.8, "lower_mark_eV": -8.5, "upper_mark_eV": -2.1}}, "states_at_the_fermi_level_per_eV_per_atom": 0.37, "mean_states_per_eV_per_atom_in_ranges_from_the_fermi_level": {"−1.5 to 0 eV": 0.69, "−0.3 to 0 eV": 0.46, "0 to 0.3 eV": 0.39, "0 to 1.5 eV": 0.95}, "shares_at_the_fermi_level_percent": {"Fe 3d": 46, "Cr 3d": 41, "B 2p": 8, "the rest": 5}, "states_at_the_fermi_level_per_eV_per_atom_of_its_element": {"Cr 3d": 0.45, "Fe 3d": 0.5, "B 2p": 0.091}}, "structure": {"cell": {"a": 4.206, "b": 5.119, "c": 5.108}, "sites": [["Cr", "4b", 0.25, 0.161, 0], ["Fe", "4b", 0.25, 0.6678, 0.1823], ["B", "4a", 0, 0, 0.3486]], "relaxed_in": "r²SCAN", "starting_structure": "a calculated one from the Open Quantum Materials Database"}, "ground_state": {"method": "r²SCAN", "program": "our DFT code", "energy_above_hull_meV_per_atom": 114, "magnetic_order": "antiferromagnetic"}, "notes_on_the_results": {"notes": ["Within 1.5 eV of the Fermi level the density of states, per eV and atom and averaged over about 0.1 eV, is highest (1.66) at +1.45 eV. Within 1.5 eV of the Fermi level it is lowest (0.34) at +0.05 eV.", "The remaining notes are on the crystal's structure and ground state.", "Learned potentials relaxed some other structures of this formula and put them higher, and DFT didn't calculate them, so one may still be lower."]}, "run_times": {"this_property": ["Our DFT code, r²SCAN single point with density of states (6 atoms, 11×11×11 k-mesh, 20×20×20 k-mesh for the density of states, spin-polarised): 2.0 min on 16 vCPUs (AMD EPYC)."]}}